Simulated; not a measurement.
{"formula": "C15H13Cl2N5Zn", "space_group": "C2/c", "property": "band gap", "method": {"name": "HSE06, without phonons or spin–orbit coupling, but for the values that name the coupling", "program": "dft", "known_error": ""}, "notes": ["HSE06's band edges were sought on its k-mesh, at points where the ground state's bands lie at or near their edges, and where its own levels pointed to a narrower gap. So a place that symmetry doesn't fix is usually taken from those bands, and is only rough.", "Coordinates of k are in the reciprocal axes of the conventional cell."], "structure": {"cell": {"a": 7.159, "b": 17.162, "c": 12.559, "beta": 101.22}, "sites": [["Zn", "4e", 0, 0.0883, 0.25], ["C", "4e", 0, 0.8037, 0.25], ["C", "8f", 0.0628, 0.3875, 0.407], ["C", "8f", 0.0733, 0.0743, 0.8407], ["C", "8f", 0.0747, 0.1557, 0.8435], ["C", "8f", 0.0802, 0.3284, 0.4845], ["C", "8f", 0.1545, 0.4575, 0.4324], ["C", "8f", 0.1901, 0.343, 0.5852], ["C", "8f", 0.2372, 0.0325, 0.4623], ["N", "4e", 0, 0.9668, 0.25], ["N", "8f", 0.1493, 0.0382, 0.9375], ["N", "8f", 0.22, 0.0889, 0.3878], ["H", "4e", 0, 0.7407, 0.25], ["H", "8f", 0.0107, 0.2726, 0.4662], ["H", "8f", 0.026, 0.3785, 0.1724], ["H", "8f", 0.1376, 0.1853, 0.9179], ["H", "8f", 0.1728, 0.0763, 1.0015], ["H", "8f", 0.1426, 0.5055, 0.3752], ["H", "8f", 0.2116, 0.2995, 0.6488], ["Cl", "8f", 0.1928, 0.1521, 0.1455]], "relaxed_in": "r²SCAN+rVV10", "starting_structure": "a measured one from the Crystallography Open Database"}, "values": {"band_gap_eV": 3.53, "gap_type": "indirect", "valence_top_at": "Γ", "conduction_bottom_at": "zone-boundary point k = (0.5, 0.5, −0.5)", "least_direct_gap_eV": 3.56, "least_direct_gap_at": "near k = (0.3, 0.33, −0.17)", "band_gap_with_spin_orbit_eV": 3.53}, "ground_state": {"method": "r²SCAN+rVV10", "program": "dft", "energy_above_hull_meV_per_atom": 185, "band_gap_eV": 2.84, "magnetic_order": "none"}, "notes_on_the_results": {"notes": ["Spin–orbit coupling doesn't change the gap in r²SCAN on this structure, and so is taken not to change HSE06's.", "The remaining notes are on the crystal's structure and ground state.", "Its volume ends 6% smaller than in the measured structure from which it began. The calculation leaves out thermal and zero-point expansion."]}, "run_times": {"this_property": ["HSE06 single point with band energies (72 atoms, 12 k-points, bands at 4 k-points): 66 s on 32 vCPUs (Intel Xeon).", "r²SCAN single point, 2 runs (72 atoms): 15 s (16 k-points) and 44 s (75 k-points) on 16 vCPUs (Intel Xeon).", "r²SCAN single point with band energies, 2 runs (72 atoms, 16 k-points): 45 s (bands at 47 k-points) and 67 s (bands at 30 k-points) on 16 vCPUs (Intel Xeon).", "r²SCAN+SOC single point with band energies (72 atoms, 16 k-points, with a search for the band edges over many further k-points): 63 s on 16 vCPUs (Intel Xeon).", "Together these used 98 vCPU-minutes.", "Of these, the runs added for a study of the band edges with spin–orbit coupling (methods run: r²SCAN, r²SCAN+SOC) used 62 vCPU-minutes.", "A calculation may also rest on runs that weren't added for it."]}}